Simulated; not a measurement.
{"formula": "SrUN2", "space_group": "R-3m", "property": "magnetic ground state among collinear orders", "method": {"name": "r²SCAN", "program": "dft", "known_error": "On compounds of Ce, Yb and the actinides in our tests, it told rightly whether a magnet has a net moment or is an antiferromagnet in 29 of 41, and gave moments to 30 of 43 that have no magnetic order. Its competing phases and elements may have used any of our builds. Put on one zero, their energies agreed within 0.13 meV per atom in nine of ten, but about one magnetic run in fifty ended in another state."}, "notes": ["The moments are spins alone, and a site's is that within a sphere whose radius is about 0.4 of its atom's shortest bond.", "The values with spin–orbit coupling rest on a further run, with no atom moved and the spins started along c. All the others leave it out. A small change in an actinide's spin doesn't show that the coupling matters little.", "A partly filled 5f shell has several states in r²SCAN, and a calculation can end in one that is up to 0.1 eV per atom above the lowest, with another gap and another ranking of the magnetic orders. In our tests, r²SCAN's volumes for metals with moments on uranium ran from 4% too small to 7% too large. In our tests against measurement, r²SCAN bound U₂N₃ too strongly, by 0.12 to 0.15 eV per atom, though it had UN's formation energy right.", "The moments on uranium are the spins alone, without the orbital moment, which opposes the spin and is usually as large or larger. The real moments on uranium, and their order, may be quite different, and in many such metals they vanish.", "DFT can miss strong correlation in the 5f bands of uranium, so the real states at the Fermi level may be quite different.", "r²SCAN can give a metal moments that are too large, or that the real one lacks, and can choose the wrong order."], "caution": "Some of these results are doubtful; see the notes after them.", "structure": {"cell": {"a": 3.587, "c": 17.878}, "sites": [["Sr", "3a", 0, 0, 0], ["U", "3b", 0, 0, 0.5], ["N", "6c", 0, 0, 0.2322]], "relaxed_in": "r²SCAN", "starting_structure": "a calculated one, made by putting other elements into a structure from the Materials Project or the Crystallography Open Database and relaxing it with the learned potential PET-OMat"}, "values": {"magnetic_order": "antiferromagnetic", "kind_of_order_is_decided_in_this_method": false, "net_moment_μB_per_formula_unit": 0.0, "site_moments_μB": {"U": [1.41, -1.41], "N": [0.1, -0.1]}, "with_spin_orbit": {"sizes_of_spin_moments_μB": {"U": 1.27}}, "without_it_on_the_same_k_points": {"sizes_of_spin_moments_μB": {"U": 1.4}}, "list_of_orders": [{"order": "the ground state's order (spins opposed in none of the U–U pairs at 3.58 Å, none at 6.23 Å and all at 6.26 Å)", "energy_meV_per_magnetic_atom": -0.8}, {"order": "parallel spins", "energy_meV_per_magnetic_atom": 0}, {"order": "spins opposed in all of the U–U pairs at 3.58 Å, all at 6.23 Å and all at 6.26 Å", "energy_meV_per_magnetic_atom": 6.7}, {"order": "spins opposed in all of the U–U pairs at 3.58 Å, all at 6.23 Å and none at 6.26 Å", "energy_meV_per_magnetic_atom": 14.3}]}, "ground_state": {"method": "r²SCAN", "program": "dft", "energy_above_hull_meV_per_atom": 14}, "notes_on_the_results": {"notes": ["By their coarse meshes of k-points, the list's energies can be several meV off.", "The magnetic order is undecided, since the lowest states are too close to rank with confidence. One of them has a net moment of 1.9 μB per formula unit, and the values are for another. Spins are parallel out to 6.21 Å, and opposed in all of the U–U pairs at 6.31 Å and in none at 7.17 Å. The spins form alternating (001) layers, 6.0 Å apart.", "This is the lowest state found from 17 collinear starts. The list's distances and energies, per U, are from rougher runs with fewer k-points, on one structure close to the final one. With the two compared states relaxed and with the full k-points, this state lies 1.8 meV per U below parallel spins. The list leaves out further states, from +62 up.", "The starting structure's symmetry leaves electrons in a partly filled degenerate level, so strains that split it were tried too, and led to this state. Parallel spins weren't found with the same distortion, so the small difference between the two may hold more than a coupling of the spins.", "Spin–orbit coupling, which the search of orders leaves out, splits an f shell's levels by itself, so the real crystal may gain nothing by distorting.", "A distortion to a lower symmetry strains the crystal by up to 1.4% and shifts atoms by up to 0.05 Å, which is averaged out in the structure that is given. Before that averaging, U has 6 N (2 at 2.30 and 4 at 2.42 Å)."]}}